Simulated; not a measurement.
{"formula": "Ca3UO6", "space_group": "R-3", "property": "dielectric response", "method": {"name": "r²SCAN perturbation theory, at 0 K", "program": "dft", "known_error": "In our tests against measurements, in r²SCAN, electronic permittivities under 5, in transition metals' compounds, were typically 10% off (4 crystals), and static ones under 20 were 4% off (85, mostly measured at room temperature), but no tested crystal had Pa or a heavier actinide."}, "notes": ["The indices and the reflectance, at normal incidence, hold well below the gap and above the vibrations, and the polarisability is by Clausius and Mossotti's relation. A single permittivity is a mean over directions, and the single index and the reflectance follow from the mean electronic permittivity. The principal indices are listed lowest first, and the birefringence is their spread.", "Tensors have x along a and y in the plane of a and b, and a Born tensor is that of the atom at its site's listed position, with a row for each direction of the field. An element's sites are numbered in the structure's order.", "The listed frequencies are harmonic, at Γ and transverse, with each degenerate set given once. Stability away from Γ wasn't calculated.", "The values leave out spin–orbit coupling.", "The remaining notes are on the crystal's structure and ground state.", "Where empty 5f levels set the gap, that in r²SCAN can be far narrower than a hybrid functional's, and we haven't tested it against measurement.", "With spin–orbit coupling a gap in r²SCAN is usually too narrow, so it needn't be nearer the real one than the gap without."], "structure": {"cell": {"a": 9.623, "c": 11.394}, "sites": [["Ca", "18f", 0.0385, 0.2673, 0.2109], ["U", "3a", 0, 0, 0], ["U", "3b", 0, 0, 0.5], ["O", "18f", 0.0261, 0.181, 0.8862], ["O", "18f", 0.0296, 0.1994, 0.4057]], "relaxed_in": "r²SCAN", "starting_structure": "a calculated one from the Materials Project"}, "values": {"static_permittivity": 9.51, "electronic_permittivity": 3.59, "ionic_permittivity": 5.92, "refractive_index": 1.9, "principal_refractive_indices": [1.874, 1.906, 1.906], "birefringence": 0.032, "reflectance_below_the_gap": 0.096, "electronic_polarisability_Å3_per_formula_unit": 16.9, "static_permittivity_tensor": [[9.85, 0, 0], [0, 9.85, 0], [0, 0, 8.84]], "electronic_permittivity_tensor": [[3.63, 0, 0], [0, 3.63, 0], [0, 0, 3.51]], "born_charges_e": [{"site": "Ca", "mean": 2.44, "tensor": [[2.31, -0.07, -0.05], [0.01, 2.64, -0.14], [-0.34, 0.14, 2.35]]}, {"site": "U1", "mean": 5.2, "tensor": [[4.85, 0.03, 0], [-0.03, 4.85, 0], [0, 0, 5.9]]}, {"site": "U2", "mean": 5.2, "tensor": [[5.7, 0.15, 0], [-0.15, 5.7, 0], [0, 0, 4.2]]}, {"site": "O1", "mean": -2.08, "tensor": [[-1.67, 0.47, -0.48], [0.45, -2.6, 0.97], [-0.39, 1.0, -1.97]]}, {"site": "O2", "mean": -2.09, "tensor": [[-1.47, 0.45, -0.36], [0.45, -2.74, 0.94], [-0.24, 0.85, -2.06]]}], "infrared_active_frequencies_cm-1": [96, 99, 150, 195, 208, 223, 243, 247, 287, 289, 297, 313, 327, 336, 393, 408, 508, 508, 539, 549], "permittivity_that_each_adds": [0.0, 0.03, 0.15, 0.0, 0.2, 0.52, 0.68, 0.15, 0.08, 0.03, 0.54, 0.1, 1.03, 0.24, 0.3, 0.08, 0.13, 1.1, 0.41, 0.15], "other_optical_frequencies_cm-1": [170, 191, 204, 209, 233, 236, 257, 270, 285, 296, 340, 350, 368, 387, 470, 557, 713, 728], "highest_polar_longitudinal_frequency_cm-1": 679}, "ground_state": {"method": "r²SCAN", "program": "dft", "energy_above_hull_meV_per_atom": 0, "magnetic_order": "none"}, "notes_on_the_results": {"notes": ["Of the 5.92 that the ions add to the mean permittivity, 1.10 comes from the vibration at 508 cm⁻¹ (kinetic energy 92% O), 1.03 from that at 327 cm⁻¹ (86% O) and 0.68 from that at 243 cm⁻¹ (65% Ca, 21% U and 13% O). The lowest vibration that adds 0.1 or more is at 150 cm⁻¹ (63% Ca, 25% O and 11% U), and adds 0.15. The polar vibrations' mean frequency, weighted by what each adds and taken over inverse squares, is 301 cm⁻¹.", "The lowest optical vibration's kinetic energy is 76% U, 13% O and 11% Ca, and the highest one's 99% O.", "The structure's symmetry forbids piezoelectricity."]}, "run_times": {"this_property": ["r²SCAN DFPT Γ-point phonons, permittivity and Born charges with their ground state (20 atoms, 54 k-points, 96-point k-mesh for the field's response in a reduced basis): 41 min on 4 vCPUs (Intel Xeon 6975P-C)."]}}